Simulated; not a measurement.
{"formula": "MgIn2", "space_group": "Cmcm", "property": "orbital make-up of the electronic states", "method": {"name": "r²SCAN, with Löwdin's projections of the states", "program": "our DFT code", "known_error": "In our tests on 61 crystals, our DFT code and VASP agreed within 0.05 eV on a centre and 1 point on a share nine times in ten, but another choice of orbitals often changes a share by 10 to 60% of itself, and typically moves a centre by 0.1 eV, or by 0.3 for an early metal's d and 0.7 for a metal's p."}, "notes": ["Our DFT code projects the states on free atoms' orbitals, made orthogonal by Löwdin's method, and our own script averages over energy, so counts and shares are approximate.", "A shell's centre is the mean energy of the middle 80% of its filled states, over all its element's atoms, and its marks are the means around their 10% and 90% points. Its count includes its share of the bonds, so a formally empty shell has one too.", "Energies are from the Fermi level, and states are counted down to −17 eV. A shell may have gaps between its marks, so its centre is a mean and needn't be a level. Weight in a distant band can pull a mark far out, and the centre too.", "Densities of states are of both spins, and are converged to about 5%, except beside narrow peaks and in dips. Those at the Fermi level are averaged over about 0.1 eV, so beside a steep edge they take in its tail.", "The rest of the states lies in shells that aren't named, such as most elements' outer s, or in no orbital, as between the atoms. Most metals' empty p shells aren't projected on, so their neighbours' counts and shares take in part of that weight.", "These states are calculated without spin–orbit coupling, which would split In 5p."], "caution": "The crystal's structure or ground state is in some doubt; see the notes after the results.", "values": {"filled_shells": {"In 5s": {"electrons_per_atom": 1.4, "centre_eV": -4.97, "lower_mark_eV": -8.4, "upper_mark_eV": -1.0}, "In 5p": {"electrons_per_atom": 2.2, "centre_eV": -3.28, "lower_mark_eV": -7.3, "upper_mark_eV": -0.6}}, "states_at_the_fermi_level_per_eV_per_atom": 0.4, "mean_states_per_eV_per_atom_in_ranges_from_the_fermi_level": {"−1.5 to 0 eV": 0.41, "−0.3 to 0 eV": 0.36, "0 to 0.3 eV": 0.44, "0 to 1.5 eV": 0.46}, "shares_at_the_fermi_level_percent": {"In 5p": 66, "In 5s": 20, "the rest": 14}, "states_at_the_fermi_level_per_eV_per_atom_of_its_element": {"In 5s": 0.12, "In 5p": 0.39}}, "structure": {"cell": {"a": 9.39, "b": 5.571, "c": 5.606}, "sites": [["Mg", "4c", 0, 0.2289, 0.25], ["In", "8g", 0.1677, 0.7313, 0.25]], "relaxed_in": "r²SCAN", "starting_structure": "a calculated one from the Materials Project"}, "ground_state": {"method": "r²SCAN", "program": "our DFT code", "energy_above_hull_meV_per_atom": 55, "magnetic_order": "none"}, "notes_on_the_results": {"notes": ["Within 1.5 eV of the Fermi level the density of states, per eV and atom and averaged over about 0.1 eV, is highest (0.50) at +0.90 eV. Within 1.5 eV of the Fermi level it is lowest (0.35) at the lower end of that range.", "The remaining notes are on the crystal's structure and ground state.", "Another structure of this formula, one built by analogy with a form of MgAl₂, in space group I4_1/amd, lies 36 meV per atom below the crystal."]}, "run_times": {"this_property": ["Our DFT code, r²SCAN single point with density of states (6 atoms, 448 k-points, 2,352-point k-mesh for the density of states): 14 s on 16 vCPUs (Intel Xeon)."]}}